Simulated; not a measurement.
{"formula": "Ti3GeO7", "space_group": "P2_1/m", "property": "large polarons", "method": {"name": "r²SCAN+U (U = 1.4 eV on Ti), by Fröhlich's model and Feynman's solution of it, from the band masses, the Born charges and the vibrations at Γ", "program": "dft", "known_error": "In our tests on six simple semiconductors and halides, the electrons' coupling lay within 20% of the value that follows from measurements in five (listed by Devreese, arXiv:cond-mat/0004497) and was half of it in CuCl (whose measured phonon we took from memory), and holes, edges of d or f bands and compounds of Pb, Bi or Po weren't tested."}, "notes": ["Masses are in electron masses, at the polar phonons' energy from each band edge, and α is the Fröhlich coupling. The model leaves out short-range forces, which can trap a carrier whatever its α.", "Here k is in the reciprocal vectors of the cell that is given.", "The remaining notes are on the crystal's structure and ground state.", "In our tests on oxides, the gap in r²SCAN with a U missed measured ones by 0.5 eV on average, and was about as often too wide as too narrow."], "caution": "Some of these results are doubtful; see the notes after them.", "values": {"electron_frohlich_coupling": null, "electron_polaron_binding_meV": null, "electron_polaron_mass_m_e": null, "hole_frohlich_coupling": null, "hole_polaron_binding_meV": null, "hole_polaron_mass_m_e": null, "mean_longitudinal_polar_phonon_meV": null}, "structure": {"cell": {"a": 6.537, "b": 3.753, "c": 10.677, "beta": 96.82}, "sites": [["Ti", "2e", 0.0502, 0.25, 0.3936], ["Ti", "2e", 0.193, 0.25, 0.0642], ["Ti", "2e", 0.7417, 0.25, 0.1603], ["Ge", "2e", 0.4714, 0.25, 0.6206], ["O", "2e", 0.0639, 0.25, 0.2171], ["O", "2e", 0.2438, 0.25, 0.8803], ["O", "2e", 0.3475, 0.25, 0.4555], ["O", "2e", 0.4539, 0.25, 0.1275], ["O", "2e", 0.7451, 0.25, 0.334], ["O", "2e", 0.8565, 0.25, 0.9827], ["O", "2e", 0.9681, 0.25, 0.5738]], "relaxed_in": "r²SCAN+U (U = 1.4 eV on Ti)", "starting_structure": "a guess, made by putting other elements into another crystal's structure, and relaxing or resizing it with learned potentials"}, "ground_state": {"method": "r²SCAN+U", "program": "dft", "energy_above_hull_meV_per_atom": 83, "magnetic_order": "none"}, "notes_on_the_results": {"notes": ["A vibration at Γ is imaginary, at 160i cm⁻¹, so the crystal would distort. That vibration's kinetic energy is 58% Ge and 39% O.", "ε∞ is 5.83. What follows is for the undistorted crystal, and leaves out any vibration that stays imaginary with the long wave's own field. By the others, 1/ε∞ − 1/ε₀, as a mean over directions, is 0.156. The longitudinal polar modes that screen most lie between 34 and 115 meV. One mean stands for them only roughly. Of all this, only ε∞ counts as a value.", "Electrons, at the zone-boundary point k = (0.5, 0, 0): the conductivity mass is 1.6, and α uses ⟨√m⟩² = 2.6. Summed over the polar modes, α is 3.69, and with a mean phonon of 72 meV the length √(ħ/2mω) is 4.5 Å. The polaron is bound by 278 meV, and its mass is 6.3. With the band's anisotropy, the coupling is taken to add to the polaron's mass as α = 5.01 would in a round band. By direction and band, the masses run from about 0.70 to 24 or more, so one mass stands for them only roughly. So heavy a carrier, with so short a length, may really be a small polaron, which this model doesn't describe. None of these numbers for the electrons counts as a value, since the crystal would distort.", "Holes, at a point near k = (0.49, 0.47, −0.07): the conductivity mass is 3.6, and α uses ⟨√m⟩² = 4.7. Summed over the polar modes, α is 4.84, and with a mean phonon of 73 meV the length √(ħ/2mω) is 3.4 Å. The polaron is bound by 378 meV, and its mass is 65. With the band's anisotropy, the coupling is taken to add to the polaron's mass as α = 7.30 would in a round band. By direction and band, the masses run from about 2.0 to 97 or more, so one mass stands for them only roughly. The polaron's mass is unsure, since at so strong a coupling it rises steeply with any error in α, and the carrier may trap itself. None of these numbers for the holes counts as a value, since the crystal would distort."]}, "run_times": {"this_property": ["r²SCAN+U DFPT Γ-point phonons, permittivity and Born charges with their ground state (22 atoms, 60 k-points, further k-points of its own for the field's response): 81 s on 16 vCPUs (AMD EPYC).", "r²SCAN+U single point with band energies, 5 runs (22 atoms, 150 k-points): from 10 s (bands at 15 k-points) to 32 s (bands at 393 k-points) on 16 vCPUs (AMD EPYC), summing to 80 s.", "Together these used 43 vCPU-minutes."]}}